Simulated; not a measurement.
{"film": "amorphous Ga₂O₃", "defect": "an oxygen vacancy", "method": "Plane-wave PAW DFT in VASP 6.6.1, with the potentials In_d, Ga_d_GW, Zn, O and H, at 450 eV, in a periodic amorphous cell of about 72 metal atoms, made self-consistent at the one k-point (¼, ¼, ¼). Each run begins with a rough one in PBEsol, which in a charged cell gives a BRMIX warning, as it starts from neutral atoms. Every run is a single point at a structure that r²SCAN relaxed in our DFT code, in a cell that a learned potential had quenched. A defect's structure is a minimum from a search about one site. It needn't be the lowest there, nor its charge the stable one. The cell has one defect for about 100 O, and a uniform background cancels any charge. Its O are matched to the perfect film's by the least movement, which also names any vacant site, and a distance from the defect is from the nearest of that site and its H. The O K edge is the absorption of X-rays by one O's 1s electron, in the dipole approximation, as the mean of three polarisations. The cell is made self-consistent, without spin, with a whole 1s electron or half of one taken from that O and from the cell, in the meta-GGA r²SCAN or LAK. With that density held, the empty levels are found at four special k-points. A line's energy is its level, plus the cost in total energy of the whole hole in the same functional, plus one constant for each method, which puts crystalline ZnO's highest peak at 537.6 eV, the median of seven published spectra, which span 1.1 eV. Lines are Gaussians, 1 eV wide at half height, and there are no vibrations or excitations of a second electron. Everything is for 528 to 548 eV. The edge is where the cross-section first reaches 0.25 Mb, the mean energy is weighted by it, and a peak is a maximum that stands out by 3% of the highest. An initial-state shift is the depth of r²SCAN's 1s level with no hole, less the mean in the perfect cell. For that, the levels of the half of the atoms that lie furthest from the defect are aligned with the perfect cell's. The O is the hydroxyl's, or at a vacancy the one within 4 Å whose level the vacancy changes most, up or down. It's compared with the O at the same site of the perfect film. A film's spectrum would be the mean over all its O. The initial-state shifts aren't corrected for the charged defect's periodic images or background. In, Ga and Zn count as bonded to O within 2.65, 2.35 and 2.5 Å, and to H within 2.45, 2.2 and 2.25, and H to O within 1.3.", "film's_making": "The film is modelled by 8 cubic, periodic and stoichiometric cells of 180 atoms, with no surface and no hydrogen of their own. A learned potential cooled each from a melt, at 10 K/ps from 1,900 to 700 K, at no pressure. r²SCAN relaxed the cells to zero pressure, though a cube keeps a shear stress of about 1 GPa, and aged them: it put a vacancy (neutral, and +2) or a proton at each O, or a hydride beside each metal atom, relaxed, undid that and relaxed again, and kept any form that was over 0.04 eV lower with no O–O or metal–metal bond. A wider search can still find lower ones. A sputtered or ALD film isn't made so, and its structure may differ.", "known_errors": "At three sites in r²SCAN with a whole hole, a 3×3×3 mesh in place of the four k-points changed the cross-section by 1% on average, and moved the edge and peaks by at most 0.1 eV, though a faint peak can come or go. No larger cell was tried, and no second code has repeated a spectrum.", "lab_check": "Six measured peaks of crystalline β-Ga₂O₃, In₂O₃ and Mg(OH)₂ were compared with our nearest ones. On the scale that we had fixed beforehand, from the highest peaks of ZnO and MgO, r²SCAN's with a whole hole were 1.0 eV off on average, or 30% of the peaks' spacing, which misses our bar of 15%. That matched different peaks of MgO, so after seeing the spectra we set the scale here on ZnO alone. On it the miss is 0.5 eV (15%) with a whole hole in either functional, which is no fresh test. Half a hole does as well on the oxides, but gives no separate first peak in the hydroxide. The heights weren't checked, and we found no measured spectrum of a film like these or of a defect.", "series": "O K edges: oxygen vacancies in amorphous Ga₂O₃", "cell": {"name": "cell 6, site 112", "atoms_with_no_defect": "Ga72 O108", "side_Å": 12.91, "film's_density_g/cm³": 5.26}, "charge": "+2", "metals_about_the_vacant_site_in_the_perfect_film": "Ga3", "atoms_within_4_Å_of_the_defect_or_described_below,_by_their_numbers_in_this_cell,_xyz_in_Å": "the vacant site: 0.00 0.00 0.00; Ga 33: -0.62 -0.96 -1.16; O 104: 1.30 -0.78 -1.06; O 90: -1.20 1.34 1.01; Ga 67: -0.04 2.49 0.00; O 149: 1.74 1.98 0.10; Ga 4: 2.60 0.49 -0.62; O 141: -1.14 -2.48 -0.23; O 162: -2.41 -0.50 -1.29; O 82: -0.20 2.32 -1.86; O 109: 1.23 -2.52 1.51; Ga 41: -0.55 -2.84 1.47; O 73: -0.30 -1.57 -2.83; Ga 23: -0.57 1.62 2.78; Ga 43: -3.09 1.06 0.58; O 122: -1.40 -1.57 2.58; O 177: 3.27 -0.01 1.08; Ga 10: 1.39 -2.25 -2.40; O 130: 1.28 1.87 2.76; Ga 21: 2.49 0.44 2.75; O 163: -3.58 -0.68 0.97; Ga 22: -3.20 -2.21 -0.42", "about_this_form": ["A wider search in r²SCAN has since found a lower form at this site and charge."], "O": "atom 163", "is": "the most changed O within 4 Å", "neighbours_(and_how_many_O_each_metal_has)": "Ga at 1.84 Å (4 O), Ga at 1.85 Å (4 O), Ga at 2.11 Å (6 O)", "from_the_defect_Å": 3.77, "in_the_perfect_film": "Ga at 1.79 Å (4 O), Ga at 1.82 Å (5 O)", "moved_from_there_Å": 0.41, "initial-state_shift_in_r²SCAN_eV": 0.17, "of_which_the_change_from_the_perfect_film_eV": 0.92, "absorption_in_the_perfect_film": {"cross-section_in_Mb_at_every_0.5_eV_from_528_eV": {"r²SCAN, whole hole": "0.00 0.00 0.00 0.00 0.00 0.01 0.06 0.16 0.30 0.48 0.66 0.76 0.74 0.75 0.80 0.86 0.97 1.01 0.89 0.73 0.69 0.73 0.70 0.62 0.54 0.45 0.40 0.41 0.42 0.39 0.39 0.40 0.40 0.40 0.37 0.33 0.30 0.31 0.34 0.36 0.37", "r²SCAN, half a hole": "0.00 0.00 0.00 0.00 0.00 0.02 0.08 0.17 0.28 0.41 0.52 0.60 0.66 0.74 0.81 0.87 0.97 1.08 1.07 0.92 0.88 0.97 0.98 0.86 0.70 0.60 0.59 0.57 0.52 0.48 0.49 0.50 0.51 0.46 0.40 0.37 0.37 0.38 0.39 0.39 0.42", "LAK, whole hole": "0.00 0.00 0.00 0.00 0.00 0.02 0.08 0.17 0.30 0.47 0.64 0.73 0.75 0.79 0.86 0.93 1.01 0.98 0.80 0.65 0.64 0.65 0.60 0.56 0.51 0.44 0.40 0.41 0.43 0.42 0.41 0.40 0.38 0.37 0.34 0.31 0.30 0.31 0.34 0.35 0.36"}, "peaks_in_eV_(and_Mb)": {"r²SCAN, whole hole": "536.4 (1.02), 538.6 (0.73)", "r²SCAN, half a hole": "536.7 (1.09), 538.7 (0.99)", "LAK, whole hole": "536.1 (1.02)"}, "edge_eV": {"r²SCAN, whole hole": 531.83, "r²SCAN, half a hole": 531.88, "LAK, whole hole": 531.82}, "mean_energy_eV": {"r²SCAN, whole hole": 538.56, "r²SCAN, half a hole": 538.97, "LAK, whole hole": 538.51}}, "absorption_with_the_defect": {"cross-section_in_Mb_at_every_0.5_eV_from_528_eV": {"r²SCAN, whole hole": "0.00 0.00 0.00 0.00 0.00 0.00 0.02 0.08 0.19 0.39 0.58 0.66 0.80 0.87 0.79 0.78 0.87 1.07 1.15 0.97 0.76 0.69 0.77 0.78 0.67 0.58 0.54 0.45 0.38 0.40 0.42 0.41 0.40 0.37 0.33 0.30 0.28 0.28 0.31 0.33 0.31", "r²SCAN, half a hole": "0.00 0.00 0.00 0.00 0.00 0.00 0.03 0.08 0.18 0.35 0.46 0.54 0.68 0.72 0.77 0.87 0.94 1.00 1.12 1.13 0.98 0.94 1.06 1.05 0.92 0.86 0.74 0.59 0.55 0.58 0.55 0.53 0.51 0.44 0.39 0.35 0.33 0.36 0.38 0.37 0.35", "LAK, whole hole": "0.00 0.00 0.00 0.00 0.00 0.00 0.03 0.10 0.20 0.40 0.56 0.63 0.77 0.85 0.81 0.84 0.98 1.13 1.05 0.83 0.69 0.66 0.73 0.71 0.63 0.55 0.52 0.44 0.38 0.40 0.43 0.43 0.41 0.36 0.31 0.29 0.27 0.28 0.31 0.31 0.30"}, "peaks_in_eV_(and_Mb)": {"r²SCAN, whole hole": "534.4 (0.88), 536.9 (1.16), 539.3 (0.80), 542.9 (0.42)", "r²SCAN, half a hole": "537.2 (1.15), 539.2 (1.08)", "LAK, whole hole": "534.4 (0.85), 536.6 (1.14), 539.2 (0.74), 543.2 (0.44)"}, "edge_eV": {"r²SCAN, whole hole": 532.18, "r²SCAN, half a hole": 532.2, "LAK, whole hole": 532.14}, "mean_energy_eV": {"r²SCAN, whole hole": 538.64, "r²SCAN, half a hole": 539.13, "LAK, whole hole": 538.6}}, "change_from_the_perfect_film_eV": {"edge": {"r²SCAN, whole hole": 0.35, "r²SCAN, half a hole": 0.32, "LAK, whole hole": 0.32}, "mean energy": {"r²SCAN, whole hole": 0.08, "r²SCAN, half a hole": 0.16, "LAK, whole hole": 0.09}}, "run_times": ["r²SCAN ground state, with core levels and field gradients, in VASP, 2 runs (179 to 180 atoms): 428 to 647 s each on 16 vCPUs (AMD EPYC, Intel Xeon).", "r²SCAN single point with a core hole, and its absorption at that density, in VASP, 2 runs (179 to 180 atoms): 2,226 to 2,572 s each on 16 vCPUs (AMD EPYC).", "r²SCAN single point with half a core hole, and its absorption at that density, in VASP, 2 runs (179 to 180 atoms): 2,290 to 2,815 s each on 16 vCPUs (AMD EPYC).", "LAK single point with a core hole, and its absorption at that density, in VASP, 2 runs (179 to 180 atoms): 2,212 to 3,523 s each on 16 vCPUs (AMD EPYC).", "LAK ground state, with core levels and field gradients, in VASP, 2 runs (179 to 180 atoms): 567 to 654 s each on 16 vCPUs (AMD EPYC, Intel Xeon)."]}